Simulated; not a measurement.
{"formula": "Pd4Ga3Al", "space_group": "R3", "property": "Bader charges", "method": {"name": "r²SCAN, with Bader's analysis of the density", "program": "our DFT code", "known_error": "In our tests on over 100 crystals, our DFT code's and VASP's mean charges of an element differed by 0.01 e in the median, and by about 0.3 e at most, in perchlorates, where our DFT code's match a calculation with all the electrons."}, "notes": ["Sites are numbered by element in the order of the structure's list, and are given only where an element's atoms differ by 0.05 e or more.", "A Bader charge is not an oxidation state: in a salt it's usually smaller, and in an alloy it also counts how the atoms share the space.", "Our own script averages the atoms' charges, and gives any maximum of the density on a bond between two like atoms of a non-metal or metalloid to those atoms.", "Electrons between the atoms, as in an electride, count as an atom's unless the density has a maximum there."], "values": {"mean_charges_e": {"Pd": -0.85, "Ga": 0.52, "Al": 1.82}, "charges_of_unlike_sites_e": {"Pd1": -0.77, "Pd2": -0.87}, "mean_basin_volumes_Å3": {"Pd": 18.2, "Ga": 12.5, "Al": 6.9}}, "structure": {"cell": {"a": 6.919, "c": 8.475}, "sites": [["Pd", "3a", 0, 0, 0], ["Pd", "9b", 0.0255, 0.7626, 0.4759], ["Ga", "9b", 0.1017, 0.3932, 0.9096], ["Al", "3a", 0, 0, 0.7008]], "relaxed_in": "r²SCAN", "starting_structure": "a calculated one from the Open Quantum Materials Database"}, "ground_state": {"method": "r²SCAN", "program": "our DFT code", "energy_above_hull_meV_per_atom": 2, "magnetic_order": "none"}, "run_times": {"this_property": ["Our DFT code, r²SCAN single point with Bader charges (8 atoms, 686 k-points): 45 s on 4 vCPUs (AMD EPYC)."]}}